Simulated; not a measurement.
{"formula": "CaV2O5", "space_group": "Pmmn", "property": "phonon spectrum", "method": {"name": "harmonic phonons by finite displacements in r²SCAN+U", "program": "The DFT code for the forces and phonopy 4.13 for the interpolation, with our own scripts for the force constants and sums", "known_error": "In our tests of r²SCAN on magnetic insulators, mostly with a U, the highest optical frequency at Γ, without any longitudinal shift, was typically 1% from the measured one and at worst 35% (17 crystals), and the entropy, which lacks the spins' part, up to 22% too low (4)."}, "notes": ["The force constants are from frozen waves at 10 distinct wavevectors, on a superlattice that is at least 12 Å across.", "The LO–TO splitting is from Born charges and ε∞ found by perturbation theory with PBEsol+U, on the crystal as relaxed in PBEsol+U, with a U of 2.4 eV on V, so the longitudinal modes and the highest frequency are less sure than the rest.", "The optical frequencies at Γ are without the shift of the longitudinal modes.", "The sums over the modes are given whether or not the crystal survives to each temperature, and leave out anharmonicity, thermal expansion and the spins' part.", "An instability between the calculated wavevectors could be missed, as could a weak one to a uniform strain.", "The Debye temperature is that of a Debye spectrum with the same mean frequency, and can lie far from the usual one, which rests on the sound waves.", "The dispersion's lines are in the reciprocal axes of the conventional cell, and run from Γ up to the wave that doubles the primitive cell. A point with * is interpolated, which is least sure for the lowest branches, and can make a real mode imaginary. At ζ = 0 the longitudinal modes have their shift for that direction.", "Wavevectors q are in the reciprocal axes of the conventional cell.", "The remaining notes are on the crystal's structure and ground state.", "r²SCAN+U can choose the wrong magnetic order, or give one to a crystal that really has none.", "A U can give moments to a compound with one d electron that really has none, as it does the metal SrVO₃, and VO₂, whose ions really pair."], "values": {"has_imaginary_modes": false, "highest_frequency_cm-1": 1010, "optical_frequencies_at_gamma_cm-1": [92, 116, 124, 138, 139, 180, 194, 200, 206, 209, 217, 233, 238, 243, 246, 248, 255, 295, 295, 298, 325, 340, 340, 372, 381, 383, 389, 426, 428, 479, 516, 525, 538, 544, 563, 566, 632, 634, 649, 674, 743, 889, 925, 925, 943], "highest_longitudinal_frequency_at_gamma_cm-1": 1008, "frequencies_at_zone_boundary_cm-1": {"q = (0, 1/2, 0)": [47, 47, 70, 70, 101, 101, 163, 163, 165, 165, 209, 209, 213, 213, 238, 238, 241, 241, 263, 263, 287, 287, 313, 313, 345, 345, 386, 386, 394, 394, 409, 409, 501, 501, 542, 542, 565, 565, 633, 633, 638, 638, 746, 746, 914, 914, 938, 938], "q = (0, 0, 1/2)": [61, 94, 108, 135, 135, 137, 152, 154, 159, 160, 166, 179, 186, 194, 237, 240, 240, 255, 256, 259, 282, 292, 301, 318, 331, 346, 375, 382, 388, 405, 419, 434, 500, 500, 523, 532, 551, 564, 567, 626, 631, 633, 665, 673, 925, 959, 974, 1010], "q = (0, 1/2, 1/2)": [97, 97, 116, 116, 131, 131, 155, 155, 158, 158, 176, 176, 185, 185, 240, 240, 250, 250, 252, 252, 280, 280, 309, 309, 350, 350, 385, 385, 389, 389, 418, 418, 493, 493, 542, 542, 565, 565, 588, 588, 632, 632, 671, 671, 939, 939, 995, 995], "q = (1/2, 0, 1/2)": [126, 126, 133, 133, 160, 160, 163, 163, 182, 182, 197, 197, 229, 229, 264, 264, 271, 271, 292, 292, 294, 294, 334, 334, 369, 369, 395, 395, 430, 430, 444, 444, 468, 468, 479, 479, 538, 538, 570, 570, 681, 681, 714, 714, 910, 910, 928, 928], "q = (1/2, 1/2, 1/2)": [126, 126, 129, 129, 160, 160, 175, 175, 175, 175, 193, 193, 236, 236, 260, 260, 271, 271, 272, 272, 332, 332, 336, 336, 364, 364, 372, 372, 430, 430, 442, 442, 465, 465, 506, 506, 517, 517, 576, 576, 681, 681, 714, 714, 910, 910, 928, 928], "q = (1/2, 1/2, 0)": [137, 137, 157, 157, 162, 162, 180, 180, 187, 187, 203, 203, 257, 257, 260, 260, 273, 273, 281, 281, 317, 317, 320, 320, 356, 356, 363, 363, 436, 436, 447, 447, 471, 471, 510, 510, 526, 526, 579, 579, 702, 702, 736, 736, 889, 889, 905, 905], "q = (1/2, 0, 0)": [140, 140, 147, 147, 168, 168, 171, 171, 202, 202, 202, 202, 250, 250, 258, 258, 283, 283, 293, 293, 299, 299, 319, 319, 326, 326, 402, 402, 437, 437, 448, 448, 475, 475, 482, 482, 548, 548, 571, 571, 702, 702, 736, 736, 889, 889, 905, 905]}, "dispersion_cm-1": {"(ζ, 0, 0)": {"ζ = 0": [0, 0, 0, 92, 116, 124, 138, 139, 180, 194, 200, 209, 216, 217, 236, 239, 243, 246, 248, 255, 295, 295, 298, 325, 340, 340, 372, 381, 389, 404, 426, 428, 479, 516, 525, 538, 544, 563, 632, 634, 649, 674, 733, 743, 889, 925, 925, 943], "ζ = 1/4*": [88, 106, 108, 116, 134, 146, 152, 183, 188, 200, 207, 208, 218, 236, 250, 251, 254, 260, 267, 274, 292, 294, 317, 325, 345, 361, 364, 404, 405, 415, 428, 429, 473, 494, 505, 506, 543, 563, 583, 584, 702, 717, 729, 751, 886, 908, 910, 925], "ζ = 1/2": [140, 140, 147, 147, 168, 168, 171, 171, 202, 202, 202, 202, 250, 250, 258, 258, 283, 283, 293, 293, 299, 299, 319, 319, 326, 326, 402, 402, 437, 437, 448, 448, 475, 475, 482, 482, 548, 548, 571, 571, 702, 702, 736, 736, 889, 889, 905, 905]}, "(0, ζ, 0)": {"ζ = 0": [0, 0, 0, 92, 116, 125, 138, 139, 180, 200, 206, 206, 209, 217, 233, 239, 246, 248, 255, 258, 295, 295, 298, 325, 340, 340, 372, 381, 383, 389, 426, 432, 479, 516, 538, 544, 563, 566, 625, 632, 634, 649, 739, 743, 908, 925, 925, 943], "ζ = 1/4*": [24, 36, 48, 80, 99, 129, 139, 150, 176, 186, 207, 208, 211, 216, 235, 239, 243, 244, 259, 262, 288, 293, 303, 321, 342, 347, 373, 384, 388, 392, 417, 423, 488, 512, 539, 544, 564, 566, 629, 632, 634, 646, 742, 745, 910, 919, 931, 942], "ζ = 1/2": [47, 47, 70, 70, 101, 101, 163, 163, 165, 165, 209, 209, 213, 213, 238, 238, 241, 241, 263, 263, 287, 287, 313, 313, 345, 345, 386, 386, 394, 394, 409, 409, 501, 501, 542, 542, 565, 565, 633, 633, 638, 638, 746, 746, 914, 914, 938, 938]}, "(0, 0, ζ)": {"ζ = 0": [0, 0, 0, 92, 116, 124, 138, 139, 180, 194, 206, 209, 211, 217, 233, 239, 243, 246, 255, 285, 295, 295, 298, 325, 340, 340, 377, 381, 383, 389, 426, 428, 479, 525, 538, 544, 550, 563, 566, 632, 634, 650, 674, 743, 889, 925, 943, 1008], "ζ = 1/4*": [54, 59, 81, 97, 115, 126, 147, 158, 175, 180, 183, 194, 195, 203, 239, 243, 247, 249, 261, 266, 290, 294, 300, 321, 334, 345, 377, 381, 388, 390, 425, 431, 484, 524, 525, 535, 553, 563, 567, 631, 634, 635, 672, 697, 912, 943, 961, 1009], "ζ = 1/2": [61, 94, 108, 135, 135, 137, 152, 154, 159, 160, 166, 179, 186, 194, 237, 240, 240, 255, 256, 259, 282, 292, 301, 318, 331, 346, 375, 382, 388, 405, 419, 434, 500, 500, 523, 532, 551, 564, 567, 626, 631, 633, 665, 673, 925, 959, 974, 1010]}}, "density_of_states": {"bin_width_cm-1": 100, "percent_of_modes": [3, 21, 20, 15, 12, 11, 5, 4, 1, 7, 0]}, "mean_frequency_cm-1": 395, "mean_frequency_by_element_cm-1": {"Ca": 206, "V": 369, "O": 442}, "debye_temperature_of_the_mean_frequency_K": 757, "widest_gap_cm-1": 134, "branch_groups": [{"branches": 32, "range_cm-1": [0, 452], "kinetic_energy_percent": {"O": 54, "V": 28, "Ca": 19}}, {"branches": 12, "range_cm-1": [465, 751], "kinetic_energy_percent": {"O": 82, "V": 18}}, {"branches": 4, "range_cm-1": [885, 1010], "kinetic_energy_percent": {"O": 75, "V": 24}}], "zero_point_energy_meV_per_atom": 73.4, "vibrational_free_energy_meV_per_atom": {"50 K": 73, "100 K": 72, "200 K": 65, "298 K": 50, "600 K": -29, "1000 K": -189}, "vibrational_entropy_J_per_K_mol_atoms": {"50 K": 0.7, "100 K": 3.6, "200 K": 11.0, "298 K": 17.5, "600 K": 32.1, "1000 K": 44.1}, "isochoric_heat_capacity_J_per_K_mol_atoms": {"50 K": 2.0, "100 K": 6.9, "200 K": 14.3, "298 K": 18.3, "600 K": 22.7, "1000 K": 24.1}, "isochoric_specific_heat_at_298_K_J_per_g_K": 0.66, "mean_on_site_force_constant_N_per_m": {"Ca": 114, "V": 566, "O": 237}, "rms_displacement_along_one_axis_at_298_K_Å": {"Ca": 0.084, "V": 0.067, "O": 0.089}, "rms_displacement_along_one_axis_at_0_K_Å": {"Ca": 0.048, "V": 0.037, "O": 0.058}, "rms_displacement_by_axis_at_298_K_Å": {"Ca": {"a": 0.075, "b": 0.093, "c": 0.085}, "V": {"a": 0.063, "b": 0.06, "c": 0.076}, "O": {"a": 0.091, "b": 0.084, "c": 0.093}}}, "measured": ["Measured: highest zone-centre phonon 956 cm⁻¹ (unpolarized infrared reflectivity)."], "structure": {"origin_choice": 2, "cell": {"a": 3.57, "b": 11.334, "c": 4.943}, "sites": [["Ca", "2a", 0.25, 0.25, 0.1525], ["V", "4e", 0.25, 0.5966, 0.3878], ["O", "2b", 0.25, 0.75, 0.5463], ["O", "4e", 0.25, 0.0745, 0.4644], ["O", "4e", 0.25, 0.6242, 0.0601]], "relaxed_in": "r²SCAN+U (U = 1 eV on V)", "starting_structure": "a calculated one from the Materials Project"}, "ground_state": {"method": "r²SCAN+U", "program": "dft", "energy_above_hull_meV_per_atom": 0, "magnetic_order": "antiferromagnetic"}, "notes_on_the_results": {"notes": ["The zone's boundary is listed only where a wave doubles the cell. The softest mode there has 45% of its kinetic energy on V, 36% on O and 19% on Ca, and moves the atoms mostly along c.", "The forces are those of its calculated antiferromagnetic order at 0 K."]}, "run_times": {"this_property": ["r²SCAN+U single point, 67 runs (spin-polarised): from 9 s (16 atoms, 128 k-points) to 1.7 min (32 atoms, 64 k-points) on 16 vCPUs, summing to 50 min.", "r²SCAN+U single point, 25 runs (64 atoms, 32 k-points, spin-polarised): 89 s to 2.8 min each on 16 vCPUs (AMD EPYC), summing to 44 min.", "PBEsol+U single point, 4 runs (16 atoms, spin-polarised): from 8 s to 13 s (both of those: 48 k-points) on 4 vCPUs, summing to 38 s.", "PBEsol+U single point (16 atoms, 216 k-points, spin-polarised): 11 s on 16 vCPUs (AMD EPYC).", "PBEsol+U search for the lowest filling of the orbitals, 2 runs (16 atoms, 18 k-points, spin-polarised, light settings): 9 to 11 s each on 4 vCPUs (Intel Xeon).", "PBEsol+U relaxation (16 atoms, 48 k-points, spin-polarised, 6 steps): 9 s on 16 vCPUs (Intel Xeon).", "PBEsol+U single point with band energies, 3 runs (16 atoms, 216 k-points, spin-polarised): from 10 s (bands at 60 k-points) to 20 s (bands at 121 k-points) on 16 vCPUs (AMD EPYC), summing to 41 s.", "PBEsol+U DFPT permittivity and Born charges with their ground state (16 atoms, 80 k-points, 320-point k-mesh for the field's response in a reduced basis, spin-polarised): 3.7 min on 16 vCPUs (AMD EPYC).", "phonopy, phonon spectrum and thermal properties from given force constants (16 atoms): 6 s on 4 vCPUs (AMD EPYC).", "phonopy, phonon density of states from given force constants (16 atoms): 4 s on 4 vCPUs (AMD EPYC).", "phonopy, phonon dispersion from given force constants (16 atoms): 1 s on 4 vCPUs (AMD EPYC).", "Together these used 26 vCPU-hours."]}}